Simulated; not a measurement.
{"fragment": "SiH2F2", "formula": "SiH2F2", "face": "Mo₅Si₃(110)", "about": "Part of a network of reactions for the thermal atomic layer deposition of Mo5Si3 on itself. The slab was cut from the crystal at rev-vdW-DF2's lattice (a = 9.661, c = 4.905 Å), and is 6.8 Å thick, with its lowest 39% of atoms held and Si outermost. In rev-vdW-DF2 it had the lowest surface energy of 18 endings of 3 low-index faces that aren't polar, each in its smallest cell, at chemical potentials midway between those of the film's equilibria with its two neighbouring solids. In rev-vdW-DF2's tests of this slab with Cl, CO and an adatom, a finer k-mesh than the energies' moved an energy of adsorption by up to 0.01 eV (0.7%), a wider cell (where the site was the same) by 0.010 eV (0.5%), and more held layers by 0.11 eV (5.8%), where the percentages are of those energies' mean size.", "method": "Plane-wave PAW DFT. rev-vdW-DF2 made the structures and vibrations, from starts that learned potentials proposed, and r²SCAN+rVV10, optB88-vdW and RPBE are single points on those structures. optB88-vdW is close kin to rev-vdW-DF2, so their agreement shows little, and RPBE has no dispersion, so it binds large fragments too weakly. A star marks what is adsorbed. Each fragment is alone in its cell on a clean face, where a film that grows is crowded and rough. Energies are electronic, with no zero-point energy unless they say so. The slab is Mo30Si24, with its lowest 21 atoms held, in a cell of 1.01 nm² by 22.5 Å, with a dipole correction. Its k-mesh is 2×2 shifted for structures and 3×3 for energies, which are extrapolated from a Gaussian smearing of 0.2 eV. Each energy had a search for lower electronic states. rev-vdW-DF2's also tested for a magnet, and the other methods have spin only where it found one. Free molecules and solids were relaxed in rev-vdW-DF2 too, in cells and meshes of their own, and each method has one cutoff for them and the slab. Atoms count as bonded within 1.22 times the sum of their covalent radii plus 0.1 Å, and hollows of different stacking aren't told apart. Wavenumbers are with the slab held still, so by the reduced mass the stretch of a bond to one of its atoms is too low, by up to about half where that atom is much the lighter.", "search": "The learned potential PET-MAD relaxed 112 starts, which were made by bringing the free molecule down onto the face, and as that could put its centre on the slab, 48 more that were docked. It then tried 64 changes to the lowest. Another learned potential relaxed 144 more starts. DFT relaxed 2 of the proposed structures.", "known_errors": ["Against 9 binding energies of H, O and small molecules on Ru, Rh and Ir, derived from measurements, the mean absolute error was 0.33 eV (29% of the mean size) in rev-vdW-DF2, 0.49 (43%) in r²SCAN+rVV10, 0.33 (29%) in optB88-vdW and 0.29 (25%) in RPBE. In rev-vdW-DF2, all of them were too strong. RPBE's error is mostly that of NH₃ and two alkanes, which it binds too weakly or not at all. In rev-vdW-DF2, 7 differences between them of over 0.2 eV (0.61 on average) were 25% off, and 100% had the right sign. So rev-vdW-DF2 missed our pass mark (0.2 eV and 25%, with differences under 50% off and 85% right in sign). Trends between faces are barely tested. No measured case had a halogen, a precursor or a large ligand, or was on Mo or a compound.", "A random 75 early fragments were searched again, about three times as hard and from another seed. In rev-vdW-DF2 that found a state over 0.1 eV lower (3% of a mean formation energy) in 6 of them, by at most 0.8 eV. The larger ones among them had had about 50 to 65 starts on PET-MAD, where later ones have 112."], "first_starts_that_became_something_else_on_PET-MAD": {"SiHF2* + H*": 16}, "adsorption_energy_eV": {"reaction": "SiH2F2(g) → SiH2F2*", "rev-vdW-DF2": -1.2, "r²SCAN+rVV10": -1.39, "optB88-vdW": -1.09, "RPBE": -0.56, "range": "0.83 eV, 78% of their mean size (0.30 eV without RPBE)", "signs": "agree"}, "formation_energy_eV": {"reaction": "2 HF(g) + SiH4(g) → SiH2F2* + 2 H2(g)", "rev-vdW-DF2": -3.67, "r²SCAN+rVV10": -3.99, "optB88-vdW": -3.68, "RPBE": -2.78, "range": "1.21 eV, 34% of their mean size (0.32 eV without RPBE)", "signs": "agree"}, "desorption": {"about": "Whole, by detailed balance with an ideal gas, assuming that every collision sticks with no barrier, on 15 sites a nm². It may react sooner. The adsorbate's atoms vibrate harmonically on a rigid slab, with imaginary modes and those under 50 cm⁻¹ raised to that, which understates the entropy of what is loosely bound.", "°C": [200, 300, 400], "rev-vdW-DF2_zero_point_change_on_adsorbing_eV": -0.01, "free_energy_of_adsorption_at_10_Pa_eV": {"rev-vdW-DF2": [0.03, 0.29, 0.53], "r²SCAN+rVV10": [-0.16, 0.1, 0.34], "optB88-vdW": [0.14, 0.39, 0.64], "RPBE": [0.67, 0.92, 1.17]}, "log10_rate_constant_per_s": {"rev-vdW-DF2": [4.3, 6.5, 7.9], "r²SCAN+rVV10": [2.3, 4.8, 6.5], "optB88-vdW": [5.4, 7.4, 8.7], "RPBE": [11.1, 12.1, 12.7], "range": [8.8, 7.3, 6.2], "range_without_RPBE": [3.1, 2.6, 2.2]}}, "in_rev-vdW-DF2": {"bonded": "Si to 2 Mo; H to 1 Mo (×2)", "bonds_to_the_slab_Å": {"Si2–Mo(s)": [2.52, 2.52], "H3–Mo(s)": [1.78], "H4–Mo(s)": [1.78]}, "own_bonds_Å": {"F1–Si2": 1.61, "Si2–H3": 1.68, "Si2–H4": 1.68, "Si2–F5": 1.61}, "bader_charge_e": -0.43, "bader_charges_e": {"F1": -0.85, "Si2": 2.28, "H3": -0.51, "H4": -0.5, "F5": -0.85}, "work_function_eV": {"clean": 4.92, "with_it": 5.21}, "d_band_centre_of_the_bonded_atoms_when_clean_eV": -0.32, "largest_move_of_a_slab_atom_Å": 0.23, "wavenumbers_cm-1": "49 85 116 182 192 305 348 463 475 812 857 1183 1190 1641 1650", "poses_and_their_eV_above_it_on_the_structures_mesh": [["Si to 2 Mo; H to 1 Mo (×2)", 0.0], ["Si to 1 Mo; H to 1 Mo", 0.62]], "structure_Å": "F1 0.00 0.00 2.28; Si2 -1.06 0.68 1.28; H3 -0.29 2.13 0.93; H4 -1.80 -0.78 0.93; F5 -2.12 1.36 2.27; Mo(s) -0.10 1.75 -0.80; Mo(s) -1.99 -0.39 -0.80"}, "run_times": ["a search for a fragment's poses with the learned potential PET-MAD (59 atoms): 822 s on 16 vCPUs (AMD EPYC).", "relaxations with a learned potential, and not DFT (59 atoms): 20 s on one shared H100.", "rev-vdW-DF2 relaxation of a slab, 3 runs (54 to 59 atoms): 20 to 55 s each on 16 vCPUs (AMD EPYC).", "rev-vdW-DF2 single point on a slab, with a search for lower electronic states, 3 runs (54 to 59 atoms): 14 to 215 s each on 16 vCPUs (AMD EPYC, Intel Xeon).", "r²SCAN+rVV10 single point on a slab, with a search for lower electronic states, 2 runs (54 to 59 atoms): 105 to 124 s each on 16 vCPUs (Intel Xeon).", "optB88-vdW single point on a slab, with a search for lower electronic states, 2 runs (54 to 59 atoms): 19 to 28 s each on 16 vCPUs (AMD EPYC).", "RPBE single point on a slab, with a search for lower electronic states, 2 runs (54 to 59 atoms): 16 to 46 s each on 16 vCPUs (AMD EPYC, Intel Xeon).", "rev-vdW-DF2 force constants of an adsorbate by finite differences in the DFT code (59 atoms): 194 s on 16 vCPUs (AMD EPYC)."]}